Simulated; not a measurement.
{"formula": "ZnIn2Te4", "space_group": "I-4", "property": "relaxed structure and ground state", "method": {"name": "r²SCAN", "program": "VASP 6.6.1", "in_general": "The crystal is relaxed with density functional theory in VASP, a plane-wave PAW code, using r²SCAN, a meta-GGA functional, with spin. DFT starts from a learned potential's guess (PET-MAD or PET-OMat) where that lies near the starting structure, and from the starting structure too where the guess goes far. A few collinear magnetic orders are tried wherever a moment survives, and the relaxation keeps the starting symmetry unless such an order lowers it. All this is at 0 K, for perfectly ordered crystals, without zero-point energy, spin–orbit coupling, a Hubbard U or long-range dispersion forces. VASP gives the energies, forces and stresses, and our own optimiser moves the atoms and the cell, with the stress corrected for the finite cutoff.", "caveats": ["Spin–orbit coupling, which is left out, may narrow this gap. In our tests on 257 tellurides, pooled over methods from PBE and r²SCAN to hybrids and G₀W₀, it took 0.2 eV off the gap in the median, and up to 0.6."]}, "structure": {"cell": {"a": 6.207, "c": 12.481}, "sites": [["Zn", "2a", 0, 0, 0], ["In", "2b", 0, 0, 0.5], ["In", "2c", 0, 0.5, 0.25], ["Te", "8g", 0.2169, 0.2619, 0.869]], "relaxed_in": "r²SCAN", "starting_structure": "a calculated one from the Materials Project", "before_relaxation": {"space_group": "I-4", "cell": {"a": 6.209, "c": 12.495}, "sites": [["Zn", "2a", 0, 0, 0], ["In", "2b", 0, 0, 0.5], ["In", "2c", 0, 0.5, 0.25], ["Te", "8g", 0.2169, 0.2617, 0.8691]]}}, "values": {"volume_Å3_per_atom": 34.35, "density_g_per_cm3": 5.56, "formation_energy_eV_per_atom": -0.506, "cohesive_energy_eV_per_atom": 2.69, "band_gap_eV": 1.33, "least_direct_gap_eV": 1.33, "magnetic_order": "none"}, "notes_on_the_results": {"notes": ["Relaxed ZnIn₂Te₄: space group I-4, 7 atoms in the primitive cell, 34.35 Å³ per atom, 5.56 g/cm³", "Neighbours: Zn has 4 Te at 2.67 Å [ZnTe₄ tetrahedron, angles 104 to 112°]. In1 has 4 Te at 2.82 Å [InTe₄ tetrahedron]. In2 has 4 Te at 2.82 Å [InTe₄ tetrahedron, angles 106 to 116°]. Te has 1 Zn at 2.67 Å and 2 In at 2.82 Å.", "Formation energy: −0.506 eV per atom, from hcp Zn (space group P6_3/mmc), tetragonal In (space group I4/mmm) and trigonal Te (space group P3_121).", "Magnetism: no moments survive from a start with parallel spins.", "Band gap (r²SCAN): 1.33 eV, direct, at Γ. Spin–orbit coupling, which is left out, may narrow this gap. In our tests on 257 tellurides, pooled over methods from PBE and r²SCAN to hybrids and G₀W₀, it took 0.2 eV off the gap in the median, and up to 0.6."]}, "run_times": {"this_calculation": ["VASP, r²SCAN single point, 2 runs (7 atoms): 2.1 min (3×3×3 k-mesh, spin-polarised, light settings) and 2.1 min (75 k-points) on 4 vCPUs (AMD EPYC).", "The learned potential PET-OMat, finite-difference Hessian to precondition DFT's relaxation (7 atoms): 7 s on 4 vCPUs (Intel Xeon).", "VASP, r²SCAN relaxation (7 atoms, 3×3×3 k-mesh, 3 steps): 4.2 min on 4 vCPUs (AMD EPYC).", "VASP, r²SCAN single point with band energies (7 atoms, 36 k-points, bands at 80 k-points): 8.9 min on 4 vCPUs (AMD EPYC).", "Together these used 70 vCPU-minutes."]}}